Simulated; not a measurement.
{"formula": "Zr2Pt2GaSb", "space_group": "I-42d", "property": "large polarons", "method": {"name": "r²SCAN, by Fröhlich's model and Feynman's solution of it, from the band masses, the Born charges and the vibrations at Γ", "program": "dft", "known_error": "In our tests on six simple semiconductors and halides, the electrons' coupling lay within 20% of the value that follows from measurements in five (listed by Devreese, arXiv:cond-mat/0004497) and was half of it in CuCl (whose measured phonon we took from memory), and holes, edges of d or f bands and compounds of Pb, Bi or Po weren't tested."}, "notes": ["Spin–orbit coupling is left out. Where an edge is made of the levels of Pt or Sb, other than s levels, it can change that carrier's mass severalfold, and the other values change with the mass.", "Masses are in electron masses, at the polar phonons' energy from each band edge, and α is the Fröhlich coupling. The model leaves out short-range forces, which can trap a carrier whatever its α.", "Here k is in the reciprocal vectors of the cell that is given.", "The remaining notes are on the crystal's structure and ground state.", "In an intermetallic compound, boride, carbide or silicide of a transition metal, the gap in r²SCAN can be too wide as well as too narrow.", "With spin–orbit coupling a gap in r²SCAN is usually too narrow, so it needn't be nearer the real one than the gap without."], "caution": "Some of these results are doubtful; see the notes after them.", "structure": {"cell": {"a": 6.292, "c": 12.567}, "sites": [["Zr", "8c", 0, 0, 0.2446], ["Pt", "8d", 0.2443, 0.25, 0.125], ["Ga", "4a", 0, 0, 0], ["Sb", "4b", 0, 0, 0.5]], "relaxed_in": "r²SCAN", "starting_structure": "a calculated one from the Open Quantum Materials Database"}, "values": {"electron_frohlich_coupling": null, "electron_polaron_binding_meV": null, "electron_polaron_mass_m_e": null, "hole_frohlich_coupling": 0.347, "hole_polaron_binding_meV": 8.5, "hole_polaron_mass_m_e": 1.4, "mean_longitudinal_polar_phonon_meV": 24}, "ground_state": {"method": "r²SCAN", "program": "dft", "energy_above_hull_meV_per_atom": 0, "magnetic_order": "none"}, "notes_on_the_results": {"notes": ["ε∞ is 16.09 and ε₀ is 20.2, and 1/ε∞ − 1/ε₀, as a mean over directions, is 0.0126. The longitudinal polar modes that screen most lie between 21 and 30 meV.", "Electrons, at Γ: the conductivity mass is 0.97, and α uses ⟨√m⟩² = 0.98. Summed over the polar modes, α is 0.30, and with a mean phonon of 24 meV the length √(ħ/2mω) is 12.6 Å. The polaron is bound by 7.3 meV, and its mass is 1.0. None of these numbers for the electrons counts as a value, since in r²SCAN another valley at a point near k = (0.02, 0, 1), or a flat stretch of the band, lies within 0.05 eV of their edge, and the model leaves that out.", "Holes, at Γ: the conductivity mass is 1.3, and α uses ⟨√m⟩² = 1.3, over 3 bands. Summed over the polar modes, α is 0.35, and with a mean phonon of 24 meV the length √(ħ/2mω) is 10.8 Å. The polaron is bound by 8.5 meV, and its mass is 1.4. With the band's anisotropy, the coupling is taken to add to the polaron's mass as α = 0.38 would in a round band. By direction and band, the masses run from about 0.23 to 6.3 or more, so one mass stands for them only roughly.", "With so narrow a calculated gap, ε∞ and a light band's mass can be far off, and the polarons' values with them."]}, "run_times": {"this_property": ["r²SCAN DFPT Γ-point phonons, permittivity and Born charges with their ground state (12 atoms, 5×5×5 k-mesh, further k-points of its own for the field's response): 69 s on 16 vCPUs (AMD EPYC).", "r²SCAN single point with band energies, 3 runs (12 atoms, 36 k-points): from 9 s (bands at 3 k-points) to 26 s (bands at 49 k-points) on 4 vCPUs (AMD EPYC), summing to 46 s.", "Together these used 21 vCPU-minutes."]}}